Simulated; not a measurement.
{"formula": "Li6TiI8", "space_group": "R-3m", "property": "band gap", "method": {"name": "HSE06, without phonons or spin–orbit coupling, but for the values that name the coupling", "program": "dft", "known_error": "In our tests on 44 magnetic insulators of 3d metals, HSE06 missed the measured gap, mostly an edge of absorption, by 0.7 eV on average, and was usually too wide."}, "notes": ["Whether the gap is direct is judged in the zone of the magnetic cell, which is twice as large as the crystal's primitive cell and folds its bands.", "Excitations within a partly filled d shell can absorb light far below this gap.", "That is with the moments along c, and is only an estimate, since a magnet's band edges may be other states in the two methods.", "The remaining notes are on the crystal's structure and ground state.", "r²SCAN+U+rVV10 can choose the wrong magnetic order, or give one to a crystal that really has none.", "With a U, an order of the d orbitals can distort a crystal far more than it really does."], "caution": "The crystal's structure or ground state is in some doubt; see the notes after the results.", "structure": {"cell": {"a": 8.44, "c": 20.602}, "sites": [["Li", "9d", 0.5, 0, 0.5], ["Li", "9e", 0.5, 0, 0], ["Ti", "3a", 0, 0, 0], ["I", "6c", 0, 0, 0.2498], ["I", "18h", 0.1649, 0.8351, 0.0821]], "relaxed_in": "r²SCAN+U+rVV10 (U = 1.4 eV on Ti)", "starting_structure": "a calculated one from the Open Quantum Materials Database"}, "values": {"band_gap_eV": 2.75, "gap_type": "indirect", "least_direct_gap_eV": 2.78, "band_gap_with_spin_orbit_eV": 2.73, "sizes_of_the_largest_moments_within_atomic_spheres_μB": {"Ti": 1.7}}, "ground_state": {"method": "r²SCAN+U+rVV10", "program": "dft", "energy_above_hull_meV_per_atom": 2, "band_gap_eV": 2.26, "band_gap_with_spin_orbit_eV": 2.24, "magnetic_order": "antiferromagnetic", "kind_of_order_is_decided_in_this_method": false}, "notes_on_the_results": {"notes": ["The gap with spin–orbit coupling is HSE06's, less the 0.02 eV that the coupling takes from the gap in r²SCAN+U+rVV10 on this structure.", "The remaining notes are on the crystal's structure and ground state.", "The crystal's structure is within 0.1 Å of space group Fm-3m.", "The crystal's relaxation began in space group Fm-3m with 15 atoms in the primitive cell, and didn't keep that symmetry.", "The magnetic order is undecided, since the lowest states are too close to rank with confidence. The spins lie 8.4 Å or more apart and hardly couple, so they would be paramagnetic at all but the lowest temperatures.", "The gap depends on the order: in r²SCAN+U+rVV10 and on the same k-points, another state, with a net moment of 2.0 μB per formula unit, has a gap that is 0.11 eV narrower."]}, "run_times": {"this_property": ["HSE06 single point with band energies, 2 runs (30 atoms, 8 k-points, bands at 6 k-points, spin-polarised): 87 s to 1.9 min each on 32 vCPUs (Intel Xeon).", "PBEsol+U single point, 2 runs (30 atoms, 4 k-points, spin-polarised): 20 to 40 s each on 4 vCPUs (Intel Xeon).", "PBEsol+U search for the lowest filling of the orbitals (30 atoms, 4 k-points, spin-polarised, light settings): 8.0 min on 4 vCPUs (Intel Xeon).", "Together these used 2.4 vCPU-hours."]}}